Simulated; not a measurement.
{"formula": "K2MgH4", "space_group": "I4/mmm", "property": "band gap under pressure", "method": {"name": "r²SCAN, from cells of slightly less and more volume with the shape and atoms relaxed, at 0 K", "program": "dft", "known_error": "In our tests of r²SCAN on nine mostly stiff crystals without moments, the gap's dE/d ln V was on average 1.0 eV from the measured one and its dE/dP 7 meV per GPa, though a soft crystal's error per GPa can be many times that."}, "notes": ["The remaining notes are on the crystal's structure and ground state.", "The gap in r²SCAN is typically 20 to 30% too narrow, by our tests."], "structure": {"cell": {"a": 4.009, "c": 13.529}, "sites": [["K", "4e", 0, 0, 0.3558], ["Mg", "2a", 0, 0, 0], ["H", "4c", 0, 0.5, 0], ["H", "4e", 0, 0, 0.1479]], "relaxed_in": "r²SCAN", "starting_structure": "a measured one, of the deuterated compound, from the Crystallography Open Database"}, "values": {"gap_slope_with_pressure_meV_per_GPa": 91.5, "gap_slope_with_log_volume_eV": -2.23, "least_direct_gap_slope_with_log_volume_eV": -1.27, "hydrostatic_bulk_modulus_GPa": 24.3}, "ground_state": {"method": "r²SCAN", "program": "dft", "energy_above_hull_meV_per_atom": 0, "band_gap_eV": 4.03, "magnetic_order": "none"}, "notes_on_the_results": {"notes": ["With 2% less and more volume (steps of 0.02 in ln V), and the shape and atoms relaxed, the pressure changes by +0.51 and −0.46 GPa, which is a bulk modulus of 24.3 GPa. Each 1% of volume changes a by 0.30% and c by 0.40%.", "The r²SCAN gap changes by +45 meV when squeezed and by −44 meV when stretched, so dE/d ln V is −2.23 eV and dE/dP is 91.5 meV per GPa.", "The least direct gap changes by +25 meV when squeezed and by −25 meV when stretched, so its dE/d ln V is −1.27 eV and its dE/dP is 52.1 meV per GPa."]}, "run_times": {"this_property": ["r²SCAN relaxation in a fixed cell, 5 runs (7 atoms, 400 k-points): from 5 s (1 step) to 15 s (4 steps) on 4 vCPUs (AMD EPYC), summing to 54 s.", "r²SCAN single point with band energies, 3 runs (7 atoms, 100 k-points): from 5 s to 6 s (both of those: bands at 42 k-points) on 4 vCPUs (AMD EPYC), summing to 17 s.", "Together these used 4.7 vCPU-minutes."]}}